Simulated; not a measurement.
{"formula": "BaLaCuTeSe2", "space_group": "Pnma", "property": "Bader charges", "method": {"name": "r²SCAN+rVV10, with Bader's analysis of the density", "program": "our DFT code", "known_error": "In our tests on over 100 crystals, our DFT code's and VASP's mean charges of an element differed by 0.01 e in the median, and by about 0.3 e at most, in perchlorates, where our DFT code's match a calculation with all the electrons."}, "notes": ["Sites are numbered by element in the order of the structure's list, and are given only where an element's atoms differ by 0.05 e or more.", "A Bader charge is not an oxidation state: in a salt it's usually smaller, and in an alloy it also counts how the atoms share the space.", "Our own script averages the atoms' charges, and gives any maximum of the density on a bond between two like atoms of a non-metal or metalloid to those atoms.", "The values leave out spin–orbit coupling.", "The remaining notes are on the crystal's structure and ground state.", "r²SCAN+rVV10 puts Cu's and Ag's filled d levels too high, so such a compound's gap is typically 0.6 to 1.1 eV too narrow, and can close."], "structure": {"cell": {"a": 12.008, "b": 4.499, "c": 12.391}, "sites": [["Ba", "4c", 0.2023, 0.25, 0.0086], ["La", "4c", 0.0127, 0.25, 0.6795], ["Cu", "4c", 0.2478, 0.25, 0.2925], ["Te", "4c", 0.452, 0.25, 0.3604], ["Se", "4c", 0.1058, 0.25, 0.4394], ["Se", "4c", 0.2746, 0.25, 0.7054]], "relaxed_in": "r²SCAN+rVV10", "starting_structure": "a calculated one from the Open Quantum Materials Database"}, "values": {"mean_charges_e": {"Ba": 1.4, "La": 1.8, "Cu": 0.28, "Te": -1.1, "Se": -1.19}, "charges_of_unlike_sites_e": {"Se1": -1.23, "Se2": -1.15}, "mean_basin_volumes_Å3": {"Ba": 26.4, "La": 22.5, "Cu": 15.2, "Te": 39.9, "Se": 31.7}}, "ground_state": {"method": "r²SCAN+rVV10", "program": "our DFT code", "energy_above_hull_meV_per_atom": 26, "magnetic_order": "none"}, "run_times": {"this_property": ["Our DFT code, r²SCAN+rVV10 single point with Bader charges (24 atoms, 81 k-points): 20 s on 16 vCPUs (AMD EPYC)."]}}